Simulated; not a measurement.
{"formula": "DyTiO3Cl", "space_group": "C2/m", "property": "Seebeck coefficient against doping and temperature", "of": {"carriers": "electrons"}, "method": {"name": "Boltzmann equation at a constant relaxation time, on r²SCAN's bands with spin–orbit coupling", "program": "VASP 6.6.1 and BoltzTraP2 26.3.1", "known_error": "In our only tests with gaps over 1 eV in r²SCAN, on three oxides and TiCoSb, whose gaps reach 2.2 eV, it fell short of all 14 measured coefficients, typically by a third."}, "notes": ["The bands are VASP's, with its own PAW files, since our DFT code can't give spin–orbit coupling with the PAW files that we made to hold 4f in the core. So their gap without the coupling can differ from the ground state's.", "BoltzTraP2 interpolated the bands from 260 k-points that symmetry leaves distinct, and misses further points near the edges by about 1 meV.", "Each mass is that of one parabolic band with as many electrons and the same conductivity or Seebeck coefficient.", "While one sign of carrier conducts, the coefficient depends on how the relaxation time changes with energy, and not on its length. The second set of values has scattering in proportion to the density of states, which in doped crystals missed measurements by more, nearly always falling short, and sometimes had the wrong sign.", "Doping only moves the Fermi level in the static crystal's bands, which is crude at 10²¹ per cm³. Phonon drag and polarons are left out, and whether the crystal can be so doped or so heated isn't calculated.", "The remaining notes are on the crystal's structure and ground state.", "Dy is calculated as trivalent, with its 4f electrons held in the core, so their moment and levels are left out. Its PAW file is pslibrary's, regenerated with an added f projector that was set by agreement with VASP.", "The gap in r²SCAN is usually too narrow, but the 4f levels that are left out, above all Pr's and Tb's, can really lie inside a wide gap, and make the real one narrower still."], "caution": "Some of these results are doubtful; see the notes after them.", "structure": {"cell": {"a": 9.758, "b": 3.886, "c": 9.818, "beta": 106.74}, "sites": [["Dy", "4i", 0.222, 0, 0.2043], ["Ti", "4i", 0.3811, 0, 0.57], ["O", "4i", 0.1684, 0, 0.4351], ["O", "4i", 0.3502, 0, 0.7483], ["O", "4i", 0.4222, 0, 0.3757], ["Cl", "4i", 0.113, 0, 0.9041]], "relaxed_in": "r²SCAN", "starting_structure": "a calculated one from the Materials Project"}, "values": {"net_doping_per_cm3": [1e+18, 1e+19, 1e+20, 1e+21], "seebeck_coefficient_microvolt_per_K": {"300 K": [-731, -532, -334, -136], "600 K": [-776, -577, -378, -177], "900 K": [-798, -600, -401, -199]}, "seebeck_coefficient_with_scattering_by_density_of_states_microvolt_per_K": {"300 K": [-734, -536, -340, -159], "600 K": [-799, -601, -402, -202], "900 K": [-813, -615, -416, -212]}, "seebeck_coefficient_by_axis_microvolt_per_K": {"best conducting": {"300 K": [-735, -537, -338, -140], "600 K": [-778, -579, -380, -178], "900 K": [-798, -600, -401, -199]}, "second": {"300 K": [-691, -492, -294, -95], "600 K": [-749, -550, -352, -158], "900 K": [-790, -592, -394, -200]}, "third": {"300 K": [-620, -422, -221, -1], "600 K": [-673, -474, -275, -73], "900 K": [-746, -550, -353, -184]}}, "conductivity_over_relaxation_time_1e18_per_ohm_m_s": {"300 K": [0.0046, 0.046, 0.46, 4.4], "600 K": [0.0042, 0.042, 0.42, 4.1], "900 K": [0.0039, 0.039, 0.39, 3.8]}, "conductivity_over_relaxation_time_by_axis_1e18_per_ohm_m_s": {"best conducting": {"300 K": [0.013, 0.13, 1.3, 12], "600 K": [0.012, 0.12, 1.2, 12], "900 K": [0.011, 0.11, 1.1, 11]}, "second": {"300 K": [0.0012, 0.012, 0.11, 0.85], "600 K": [0.0008, 0.008, 0.079, 0.68], "900 K": [0.00068, 0.0068, 0.067, 0.62]}, "third": {"300 K": [8.3e-05, 0.00083, 0.0075, 0.029], "600 K": [3.2e-05, 0.00031, 0.003, 0.017], "900 K": [2e-05, 0.0002, 0.0019, 0.014]}}, "fermi_level_above_the_conduction_band_bottom_eV": {"300 K": [-0.17, -0.1, -0.04, 0.03], "600 K": [-0.37, -0.25, -0.13, 0.01], "900 K": [-0.58, -0.41, -0.23, -0.03]}, "conductivity_mass_in_electron_masses": {"300 K": [6.1, 6.1, 6.1, 6.4], "600 K": [6.6, 6.6, 6.7, 6.9], "900 K": [7.2, 7.2, 7.2, 7.5]}, "seebeck_mass_in_electron_masses": {"300 K": [6.3, 6.3, 6.2, 5.3], "600 K": [4.5, 4.4, 4.4, 3.9], "900 K": [3.5, 3.5, 3.5, 3.2]}, "highest_power_factor_over_relaxation_time_1e10_W_per_m_K2_s": {"300 K": 8.7, "600 K": 13, "900 K": 15}, "doping_at_that_power_factor_per_cm3": {"300 K": 6e+20, "600 K": 9e+20, "900 K": 1e+21}, "seebeck_coefficient_at_that_power_factor_microvolt_per_K": {"300 K": -176, "600 K": -187, "900 K": -199}, "gap_of_these_bands_eV": 3.71}, "ground_state": {"method": "r²SCAN", "program": "our DFT code", "energy_above_hull_meV_per_atom": 0, "magnetic_order_without_4f_moments": "none"}, "notes_on_the_results": {"notes": ["The electrons are so heavy that they may hop rather than move in bands, which the calculation assumes.", "The bands have a gap of 3.71 eV, against a gap of 3.72 eV without spin–orbit coupling. The 4f electrons of Dy are held in the core. That leaves out their moments, which would scatter the carriers, and their levels, which may lie in the gap and trap them.", "Within 0.3 eV of their bottom, the conduction bands have minima at the zone-boundary point k = (1, 0, 0) (one valley). Here k is in the reciprocal axes of the conventional cell. Valleys with a barrier of under 15 meV between them count as one.", "The values without an axis are for grains of all orientations side by side. In so low a symmetry the axes are the conductivity's principal ones, which are found anew at each doping and temperature. It can conduct under 5% as well along the third as it does at best, so the coefficient there is of little use.", "The highest power factor is sought among the dopings of 10¹⁷ to 10²¹ per cm³ that give the coefficient the carriers' own sign, and leave the Fermi level within 0.5 eV of the gap. At 900 K it is still rising at one of those limits."]}, "run_times": {"this_property": ["VASP, r²SCAN single point, 2 runs (12 atoms): 62 s (30 k-points, light settings) and 4.4 min (120 k-points) on 4 vCPUs (AMD EPYC).", "VASP, r²SCAN single point with band energies (12 atoms, 48 k-points, bands at 193 k-points): 5.6 min on 16 vCPUs (AMD EPYC).", "VASP, r²SCAN+SOC single point with band energies, 3 runs (12 atoms, 48 k-points): from 8.4 min (bands at 5 k-points) to 45 min (bands at 222 k-points) on 16 vCPUs (AMD EPYC), summing to 72 min.", "BoltzTraP2, band interpolation and Boltzmann transport (12 atoms, 16 bands, 260 irreducible k-points): 9 s on 4 vCPUs (Intel Xeon).", "BoltzTraP2, band interpolation and search for valleys (12 atoms, 16 bands, 260 irreducible k-points): 4 s on 4 vCPUs (Intel Xeon).", "Together these used 21 vCPU-hours."]}}